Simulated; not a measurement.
{"material": "amorphous Si₀.₇Al₀.₃O₁.₅₉N₀.₁₈ on 4H-SiC", "family": "amorphous insulators on GaN and silicon carbide", "design": {"channel": "4H-SiC", "host": "Si", "guest": "Al", "share": 0.3, "nitrogen": 0.1}, "what": "one cell of amorphous Si₀.₇Al₀.₃O₁.₅₉N₀.₁₈", "formula": "Al13N7O69Si30", "method": "Quenched from the melt with the learned potential PET-MAD, which also gave the vibrations, and relaxed with its cell in r²SCAN (our DFT code). The gap with vibrations is from one snapshot, so its difference from the gap at rest is noisy. A gap is at Γ. It passes over one filled level for every 20 anions, and up to as many empty ones that are spread over fewer than ten atoms. The optical permittivity is from r²SCAN in VASP.", "check_against_measurements": {"summary": "Barriers for holes were compared with 18 photoemission values from three groups, mostly of simple oxides on GaN. A change of insulator within one group's values was 0.63 eV off, against 1.03 eV for predicting no change, but among the metal oxides alone it was hardly better than predicting no change. Barriers for electrons failed the same check (1.6 eV off, no better than no change), and oxynitrides, the interface's own dipole and the other properties are unchecked.", "properties": {"barrier for holes": {"bar": "missed, with an error in a change of 0.63 eV, where 0.5 was allowed and predicting no change gives 1.03", "least_change_taken_as_resolved": "0.65 eV"}}, "failed": {"barrier for electrons": "an error in a change of 1.63 eV, against a bar of 0.50 and 1.60 for predicting no change"}}, "known_limit": "Against 12 measured cases on GaN and SiC, ten of this method's conduction edges were within about 0.8 eV, as often high as low. MgO's was about 3 eV too low, and that of an oxide of Al and Ti 1.5 eV too high. So a change in the barrier for electrons between insulators was no better than predicting none.", "caveats": ["By our own rule, a cell is partly crystallised if its cations' strongest Bragg peak is over half a perfect crystal's. Glassy ones have 0.15 to 0.4 of it, and some lie between.", "The hybrid's gaps of these glasses can miss those of real films by about 2 eV either way. Silica's is 9.9 eV against a measured 8.9 (Afanas'ev and Stesmans, 2000), and MgO's barriers on GaN are 2.3 eV for holes and 0.1 for electrons, against a measured 1.2 and 2.8 (Supardan and colleagues, 2019)."], "quench_ps": 14.1, "partly_crystallised": false, "density_g_cm3": 2.295, "optical_permittivity_zz": 2.296, "gap_ev": {"r2scan": 4.847, "hse06": 5.928, "dielectric_dependent_pbe0": 8.47, "dielectric_dependent_pbe0_with_vibrations": 8.297}, "cations": {"Al": {"anions_around": 4.0, "median_bond_angstrom": 1.768}, "Si": {"anions_around": 3.967, "median_bond_angstrom": 1.63}}, "largest_force_left_ev_angstrom": 0.053, "structure_from_learned_potential": {"lattice_angstrom": [[11.979, 0.0, 0.0], [0.0, 11.979, 0.0], [0.0, 0.0, 11.979]], "sites_fractional": [["O", 0.4394, 0.2169, 0.1116], ["Al", 0.5861, 0.1717, 0.1564], ["O", 0.4921, 0.2965, 0.8193], ["O", 0.6626, 0.6927, 0.7367], ["Si", 0.9887, 0.8743, 0.9397], ["O", 0.92, 0.595, 0.1487], ["Al", 0.151, 0.2491, 0.8609], ["O", 0.0875, 0.961, 0.9757], ["O", 0.5868, 0.0793, 0.2715], ["Al", 0.7661, 0.7097, 0.6302], ["O", 0.2044, 0.6648, 0.485], ["O", 0.1515, 0.1329, 0.3423], ["N", 0.3865, 0.6539, 0.311], ["O", 0.7514, 0.8991, 0.3269], ["O", 0.3898, 0.7758, 0.5021], ["O", 0.158, 0.3312, 0.7382], ["O", 0.3614, 0.0371, 0.224], ["O", 0.5085, 0.4438, 0.1076], ["Si", 0.6088, 0.2313, 0.5522], ["Si", 0.0278, 0.1503, 0.6759], ["O", 0.2029, 0.1579, 0.1185], ["O", 0.5157, 0.3279, 0.605], ["O", 0.7536, 0.7085, 0.2165], ["O", 0.7076, 0.9453, 0.6911], ["O", 0.9679, 0.1958, 0.4077], ["Al", 0.8717, 0.2696, 0.5087], ["Si", 0.4984, 0.5552, 0.0207], ["O", 0.1651, 0.4776, 0.5766], ["Al", 0.3848, 0.3519, 0.1586], ["Al", 0.2201, 0.0685, 0.2356], ["O", 0.7257, 0.4972, 0.1566], ["Si", 0.3997, 0.9083, 0.5193], ["O", 0.5769, 0.4909, 0.3148], ["Al", 0.2723, 0.403, 0.4233], ["Si", 0.6202, 0.4292, 0.2051], ["O", 0.7139, 0.8979, 0.1186], ["O", 0.2877, 0.3168, 0.5487], ["Si", 0.1557, 0.6981, 0.9274], ["O", 0.8713, 0.9965, 0.4845], ["Si", 0.884, 0.5329, 0.47], ["O", 0.049, 0.2783, 0.2052], ["O", 0.3706, 0.3893, 0.3001], ["O", 0.094, 0.8607, 0.6436], ["Si", 0.6111, 0.0077, 0.6295], ["O", 0.4909, 0.6563, 0.1069], ["Si", 0.5447, 0.0604, 0.3946], ["O", 0.6337, 0.2987, 0.2057], ["Si", 0.1773, 0.9624, 0.6268], ["N", 0.3517, 0.4538, 0.7291], ["Si", 0.3997, 0.1951, 0.819], ["Si", 0.305, 0.716, 0.4122], ["O", 0.0072, 0.5914, 0.4587], ["O", 0.049, 0.9319, 0.3588], ["O", 0.6478, 0.0019, 0.4874], ["N", 0.4753, 0.9555, 0.6346], ["Si", 0.4053, 0.9491, 0.1326], ["Si", 0.0764, 0.2491, 0.336], ["O", 0.7462, 0.8045, 0.5218], ["O", 0.3863, 0.5235, 0.951], ["O", 0.2254, 0.7939, 0.9946], ["O", 0.9518, 0.7984, 0.0457], ["O", 0.9219, 0.2147, 0.6346], ["Si", 0.1392, 0.2859, 0.103], ["Si", 0.4863, 0.3937, 0.7245], ["O", 0.3107, 0.9905, 0.0291], ["N", 0.3604, 0.1581, 0.6864], ["O", 0.7256, 0.2633, 0.5027], ["Si", 0.3491, 0.5636, 0.8247], ["O", 0.6774, 0.9198, 0.9095], ["O", 0.2476, 0.3645, 0.1161], ["Si", 0.0045, 0.6907, 0.1129], ["Si", 0.6488, 0.9742, 0.0274], ["Si", 0.694, 0.827, 0.2296], ["N", 0.0893, 0.0685, 0.583], ["O", 0.8615, 0.78, 0.7244], ["O", 0.2728, 0.9576, 0.5281], ["O", 0.4545, 0.9608, 0.4078], ["O", 0.4471, 0.0633, 0.8438], ["O", 0.0906, 0.6314, 0.0243], ["Al", 0.7745, 0.888, 0.8048], ["Si", 0.8058, 0.586, 0.2219], ["O", 0.5808, 0.4866, 0.7398], ["Si", 0.4544, 0.7296, 0.2149], ["Si", 0.767, 0.9183, 0.4585], ["O", 0.2361, 0.8148, 0.3441], ["O", 0.3631, 0.5052, 0.4734], ["O", 0.812, 0.5892, 0.5677], ["Si", 0.1067, 0.5977, 0.5488], ["O", 0.6608, 0.1065, 0.0495], ["N", 0.5068, 0.1761, 0.4659], ["O", 0.0649, 0.1447, 0.8011], ["O", 0.4463, 0.6516, 0.7883], ["O", 0.0645, 0.7444, 0.2222], ["O", 0.0842, 0.2941, 0.9832], ["O", 0.0579, 0.6422, 0.6644], ["O", 0.0574, 0.7741, 0.8594], ["Si", 0.2384, 0.3968, 0.6558], ["Al", 0.398, 0.2239, 0.5609], ["Al", 0.0085, 0.7677, 0.7104], ["Si", 0.3858, 0.0235, 0.7258], ["O", 0.5157, 0.9583, 0.0638], ["O", 0.5963, 0.5841, 0.9317], ["O", 0.8268, 0.5483, 0.347], ["O", 0.2631, 0.963, 0.7371], ["N", 0.2937, 0.2155, 0.9063], ["O", 0.1434, 0.3532, 0.3824], ["O", 0.1638, 0.9345, 0.1769], ["Al", 0.0063, 0.0428, 0.4485], ["Al", 0.3271, 0.1511, 0.0341], ["O", 0.6199, 0.1409, 0.655], ["O", 0.2285, 0.6252, 0.8425], ["Al", 0.4407, 0.5163, 0.3545], ["Si", 0.1211, 0.8483, 0.2863], ["Si", 0.5779, 0.611, 0.7966], ["Si", 0.1955, 0.9167, 0.0399], ["O", 0.9073, 0.404, 0.4892], ["O", 0.5632, 0.8, 0.2562], ["O", 0.8989, 0.9345, 0.868], ["O", 0.3712, 0.8247, 0.1632]]}, "structure_after_r2scan": {"lattice_angstrom": [[11.784, 0.042, 0.182], [0.042, 12.29, -0.113], [0.182, -0.113, 11.969]], "sites_fractional": [["O", 0.441, 0.212, 0.1122], ["Al", 0.5904, 0.1706, 0.1562], ["O", 0.4897, 0.2945, 0.8186], ["O", 0.6653, 0.6819, 0.7324], ["Si", 0.9888, 0.8762, 0.9389], ["O", 0.9225, 0.5988, 0.1403], ["Al", 0.1477, 0.2508, 0.8673], ["O", 0.0877, 0.9602, 0.9767], ["O", 0.5923, 0.0831, 0.2721], ["Al", 0.7671, 0.7117, 0.6264], ["O", 0.2093, 0.6624, 0.4908], ["O", 0.1562, 0.1369, 0.3478], ["N", 0.3863, 0.6547, 0.3117], ["O", 0.7521, 0.8926, 0.3266], ["O", 0.3877, 0.7832, 0.498], ["O", 0.1577, 0.3338, 0.7477], ["O", 0.359, 0.0333, 0.2267], ["O", 0.5089, 0.4422, 0.102], ["Si", 0.6073, 0.2266, 0.5539], ["Si", 0.0245, 0.1562, 0.6808], ["O", 0.199, 0.1519, 0.1213], ["O", 0.5143, 0.323, 0.6063], ["O", 0.752, 0.7041, 0.216], ["O", 0.7064, 0.951, 0.6927], ["O", 0.9678, 0.196, 0.4163], ["Al", 0.8723, 0.2749, 0.514], ["Si", 0.4974, 0.5523, 0.0193], ["O", 0.1631, 0.4806, 0.5892], ["Al", 0.3871, 0.3465, 0.1573], ["Al", 0.2154, 0.0656, 0.2374], ["O", 0.7303, 0.4953, 0.1504], ["Si", 0.3988, 0.9121, 0.5166], ["O", 0.5777, 0.4913, 0.3079], ["Al", 0.2769, 0.3989, 0.425], ["Si", 0.622, 0.4284, 0.1975], ["O", 0.7194, 0.8929, 0.1187], ["O", 0.2863, 0.3187, 0.5529], ["Si", 0.1588, 0.7053, 0.9218], ["O", 0.8704, 0.9943, 0.4839], ["Si", 0.8871, 0.5318, 0.4626], ["O", 0.0469, 0.2755, 0.2157], ["O", 0.3724, 0.3905, 0.2972], ["O", 0.0912, 0.8649, 0.6408], ["Si", 0.61, 0.0095, 0.6295], ["O", 0.4909, 0.652, 0.1063], ["Si", 0.5466, 0.0606, 0.3943], ["O", 0.6332, 0.3003, 0.1969], ["Si", 0.1725, 0.9665, 0.6277], ["N", 0.3523, 0.4519, 0.7316], ["Si", 0.3968, 0.1952, 0.8192], ["Si", 0.303, 0.7194, 0.4125], ["O", 0.0163, 0.5802, 0.4546], ["O", 0.0533, 0.9431, 0.3567], ["O", 0.6485, 0.0024, 0.4867], ["N", 0.4727, 0.9584, 0.6323], ["Si", 0.4048, 0.9456, 0.1348], ["Si", 0.0782, 0.2488, 0.3442], ["O", 0.7445, 0.8079, 0.5235], ["O", 0.3824, 0.5261, 0.952], ["O", 0.2319, 0.7998, 0.9837], ["O", 0.9489, 0.8016, 0.0432], ["O", 0.9234, 0.2279, 0.6408], ["Si", 0.1365, 0.2788, 0.1092], ["Si", 0.4865, 0.3899, 0.7262], ["O", 0.3144, 0.9896, 0.0296], ["N", 0.3558, 0.1582, 0.688], ["O", 0.7266, 0.2586, 0.5046], ["Si", 0.3496, 0.5617, 0.8244], ["O", 0.6798, 0.9159, 0.911], ["O", 0.2475, 0.3537, 0.1196], ["Si", 0.0024, 0.6982, 0.1103], ["Si", 0.6546, 0.9699, 0.0311], ["Si", 0.6956, 0.8227, 0.2282], ["N", 0.0835, 0.0705, 0.5878], ["O", 0.8585, 0.7854, 0.7214], ["O", 0.2705, 0.9624, 0.5271], ["O", 0.4574, 0.962, 0.405], ["O", 0.4451, 0.0662, 0.8408], ["O", 0.0967, 0.6433, 0.023], ["Al", 0.777, 0.8936, 0.8014], ["Si", 0.8072, 0.5847, 0.2165], ["O", 0.5841, 0.4782, 0.7398], ["Si", 0.4533, 0.7286, 0.2131], ["Si", 0.7668, 0.9165, 0.4577], ["O", 0.2282, 0.8102, 0.3454], ["O", 0.3649, 0.5003, 0.4737], ["O", 0.8148, 0.5959, 0.5581], ["Si", 0.1082, 0.5956, 0.5506], ["O", 0.6687, 0.099, 0.0524], ["N", 0.5063, 0.1733, 0.4677], ["O", 0.0608, 0.1507, 0.805], ["O", 0.4498, 0.6444, 0.7871], ["O", 0.0542, 0.7532, 0.2223], ["O", 0.0778, 0.2897, 0.993], ["O", 0.0512, 0.6483, 0.6612], ["O", 0.0593, 0.7779, 0.8561], ["Si", 0.236, 0.3983, 0.6618], ["Al", 0.3937, 0.2227, 0.5631], ["Al", 0.0078, 0.7728, 0.7084], ["Si", 0.3808, 0.027, 0.7251], ["O", 0.5196, 0.9558, 0.0684], ["O", 0.5985, 0.5779, 0.929], ["O", 0.8339, 0.5475, 0.3393], ["O", 0.2561, 0.9689, 0.7379], ["N", 0.2907, 0.2136, 0.9121], ["O", 0.1447, 0.3507, 0.3909], ["O", 0.1652, 0.9315, 0.1747], ["Al", 0.0049, 0.0473, 0.4523], ["Al", 0.3277, 0.1472, 0.0358], ["O", 0.6178, 0.1396, 0.6552], ["O", 0.2292, 0.6277, 0.8365], ["Al", 0.4395, 0.5183, 0.3517], ["Si", 0.1182, 0.8514, 0.2849], ["Si", 0.582, 0.6019, 0.7942], ["Si", 0.1981, 0.9174, 0.0364], ["O", 0.9001, 0.4053, 0.4843], ["O", 0.5616, 0.7993, 0.253], ["O", 0.9025, 0.9361, 0.8654], ["O", 0.371, 0.8231, 0.1618]]}, "run_times": ["r²SCAN and HSE06 on the channel's crystal in our DFT code (8 atoms): 8 s on 16 vCPUs (Intel Xeon).", "melt, quench and vibrations of the glass with PET-MAD, 6 runs (119 atoms): 1,341 to 2,160 s each on 4 vCPUs (AMD EPYC, Intel Xeon).", "r²SCAN relaxation of the glass in our DFT code, 6 runs (119 atoms): 107 to 405 s each on 16 vCPUs (AMD EPYC, Intel Xeon).", "levels of the glass in our DFT code, once with HSE06 and twice with dielectric-dependent PBE0, 6 runs (119 atoms): 224 to 442 s each on 16 vCPUs (AMD EPYC, Intel Xeon).", "melt and quench of the insulator on the channel with PET-MAD, 10 runs (290 atoms): 840 to 3,202 s each on 16 vCPUs (AMD EPYC, Intel Xeon).", "r²SCAN relaxation of the stack in our DFT code, 10 runs (386 atoms): 138 to 416 s each on 16 vCPUs (AMD EPYC, Intel Xeon)."]}